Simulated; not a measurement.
{"formula": "Ca2TeO5", "space_group": "C2/c", "property": "band gap", "method": {"name": "HSE06, without phonons or spin–orbit coupling, but for the values that name the coupling", "program": "dft", "known_error": "In our tests on crystals other than halides to which it gave 4 to 6 eV, HSE06 missed 14 measured band gaps by 0.4 eV on average, nearly always too narrow, and 28 edges of absorption by as much, either way."}, "notes": ["The change that spin–orbit coupling makes to the gap is from HSE06 made self-consistent with it.", "Coordinates of k are in the reciprocal axes of the conventional cell."], "structure": {"cell": {"a": 12.021, "b": 5.632, "c": 7.229, "beta": 123.25}, "sites": [["Ca", "8f", 0.1566, 0.48, 0.4923], ["Te", "4a", 0, 0, 0], ["O", "4e", 0, 0.84, 0.25], ["O", "8f", 0.0559, 0.3009, 0.1358], ["O", "8f", 0.1813, 0.0907, 0.6264]], "relaxed_in": "r²SCAN", "starting_structure": "a calculated one from the Open Quantum Materials Database"}, "values": {"band_gap_eV": 4.48, "gap_type": "indirect", "valence_top_at": "zone-boundary point k = (1, 0, 0)", "conduction_bottom_at": "Γ", "least_direct_gap_eV": 4.67, "least_direct_gap_at": "Γ", "band_gap_with_spin_orbit_eV": 4.48, "least_direct_gap_with_spin_orbit_eV": 4.68}, "ground_state": {"method": "r²SCAN", "program": "dft", "energy_above_hull_meV_per_atom": 40, "band_gap_eV": 3.38, "band_gap_with_spin_orbit_eV": 3.39, "magnetic_order": "none"}, "notes_on_the_results": {"notes": ["The remaining notes are on the crystal's structure and ground state.", "Another structure of this formula, one built by analogy with a form of Ca₂UO₅, in space group P2_1/c, lies 38 meV per atom below the crystal."]}, "run_times": {"this_property": ["HSE06 single point with band energies, 2 runs (16 atoms): 10 s (3×3×3 k-mesh, bands at 1 k-point) and 16 s (30 k-points, bands at 5 k-points) on 16 vCPUs (AMD EPYC).", "HSE06+SOC single point with band energies (16 atoms, 3×3×3 k-mesh, bands at 1 k-point): 67 s on 16 vCPUs (AMD EPYC).", "Together these used 25 vCPU-minutes."]}}